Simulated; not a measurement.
{"formula": "C6H16Br4CuN2", "space_group": "P-1", "property": "relaxed structure and formation energy", "method": {"name": "r²SCAN+rVV10", "program": "dft", "known_error": "On molecular and organic crystals with hydrogen in our tests, none with a Hubbard U, it put 14 formation energies 0.1 eV per atom below their measured enthalpies, and made volumes 5% too small, on average. Its competing phases and elements may have used any of our builds. Put on one zero, their energies agreed within 0.13 meV per atom in nine of ten, but about one magnetic run in fifty ended in another state."}, "notes": ["The hull is built from a list of measured and predicted phases of these elements, in the same method. Most of those were relaxed by a learned potential and then loosely by DFT, which in a few left the potential's cell as it was.", "In our tests the cohesive energies of 22 transition metals missed by 0.4 eV per atom on average, and a compound carries its elements' errors in proportion.", "The formation energy leaves out zero-point energy, which matters with so much hydrogen, and in our tests those of compounds rich in N–H bonds lay 0.06 to 0.19 eV per atom below their measured enthalpies.", "The cohesive energy is relative to free atoms, and not to free molecules.", "An organic compound can lie far above the hull and still keep, since its bonds change only over high barriers.", "The groups are judged by their atoms' distances, and leave out bonds to metals.", "A label such as N1 counts that element's sites, in the structure's order.", "The formation energy is relative to N₂ molecules, H₂ molecules, fcc Cu, graphite and solid Br₂.", "Our list of phases has no other structure of this formula, so none was compared.", "r²SCAN binds monovalent Cu in halides too weakly against divalent Cu and the metal, by 0.3 to 0.5 eV for each Cu atom in our tests against measurement. So it makes the real CuCl, CuBr and CuI unstable, and halides with less Cu too stable.", "Without a U, the gap in r²SCAN+rVV10 of a compound with moments on an open d shell can be several times too narrow.", "r²SCAN+rVV10 can choose the wrong magnetic order, or give one to a crystal that really has none."], "caution": "Some of these results are doubtful; see the notes after them.", "values": {"formation_energy_eV_per_atom": -0.303, "energy_above_hull_meV_per_atom": 77, "cohesive_energy_eV_per_atom": 3.86, "band_gap_eV": 0.84, "gap_is_direct": true, "least_direct_gap_eV": 0.84, "density_g_per_cm3": 2.51, "volume_Å3_per_atom": 11.38, "magnetic_order": "antiferromagnetic", "kind_of_order_is_decided_in_this_method": false, "net_moment_μB_per_formula_unit": 0.0, "covalent_groups_of_non_metals_per_formula_unit": {"C6H16N2": 1}, "dimensions_of_bonding": 0, "is_polar": false, "nearest_neighbours_Å": {"N–H": 1.04, "H–C": 1.09, "H–Br": 2.32, "Cu–Br": 2.38}, "neighbours": {"N1 and N2": "2 H at 1.04 Å (108° apart) and 2 C at 1.49 to 1.50 Å (C–N–C 112°)", "H1, H2, H11 and H16": "1 N at 1.04 Å, facing 1 Br at 2.32 to 2.35 Å (N–H···Br 146 to 163°)", "H3, H4, H5, H6, H7, H8, H9, H10, H12, H13, H14 and H15": "1 C at 1.09 Å", "Cu": "4 Br (3 at 2.38 and 1 at 2.39 Å) [CuBr₄, with angles of 99, 100 and 132°]", "C1 and C5": "1 H at 1.09 Å, 1 N at 1.50 Å and 2 C at 1.51 Å", "C2 and C6": "2 H at 1.09 Å (109° apart), 1 N at 1.49 Å and 1 C at 1.51 Å (N–C–C 112°)", "C3 and C4": "3 H at 1.09 Å and 1 C at 1.51 Å", "Br1, Br2, Br3 and Br4": "1 H at 2.32 to 2.35 Å (bonded to another atom) and 1 Cu at 2.38 to 2.39 Å"}, "lowest_mixture_of_other_formulas": [{"formula": "NH4Br", "space_group": "P-43m", "share_of_atoms": 0.414, "formation_energy_eV_per_atom": -0.6, "structure_is_from": "the Materials Project"}, {"formula": "CH4", "space_group": "I-43m", "share_of_atoms": 0.345, "formation_energy_eV_per_atom": -0.258, "structure_is_from": "the Materials Project"}, {"formula": "C", "share_of_atoms": 0.138}, {"formula": "CuBr2", "space_group": "C2/m", "share_of_atoms": 0.103, "formation_energy_eV_per_atom": -0.422, "structure_is_from": "the Materials Project"}], "energy_above_that_mixture_meV_per_atom": 77}, "measured": ["Measured at 293 K: a = 7.208 Å, b = 7.237 Å, c = 13.422 Å, α = 92.26°, β = 97.71° and γ = 90.22° (Gautier et al., Dalton Transactions, 2022; COD 7710160). The relaxed volume is 4.8% smaller. In the measured cell, the relaxed fractional coordinates put every atom but H within 0.16 Å of its measured place, and every H within 0.33 Å. A measured place of H is often rough, above all where it was found with X-rays, which hardly see H and put it too near the atom that it is bonded to.", "Measured: volume 11.95 Å³/atom (293 K, diffraction)."], "structure": {"cell": {"a": 7.012, "b": 7.049, "c": 13.511, "alpha": 92.74, "beta": 98.13, "gamma": 90.11}, "sites": [["N", "2i", 0.0142, 0.4246, 0.0973], ["N", "2i", 0.4414, 0.0256, 0.5971], ["H", "2i", 0.0641, 0.3192, 0.1451], ["H", "2i", 0.0562, 0.4753, 0.8622], ["H", "2i", 0.048, 0.7752, 0.0219], ["H", "2i", 0.156, 0.2971, 0.5968], ["H", "2i", 0.1956, 0.3927, 0.4831], ["H", "2i", 0.2187, 0.0353, 0.4775], ["H", "2i", 0.2608, 0.3952, 0.0276], ["H", "2i", 0.2773, 0.5736, 0.1266], ["H", "2i", 0.261, 0.8576, 0.8991], ["H", "2i", 0.3686, 0.6309, 0.9056], ["H", "2i", 0.3442, -0.0056, 0.6453], ["H", "2i", 0.3809, 0.4038, 0.588], ["H", "2i", 0.4039, 0.7956, 0.0109], ["H", "2i", 0.3991, 0.2207, 0.3694], ["H", "2i", 0.4037, 0.7508, 0.5322], ["H", "2i", 0.4521, 0.8864, 0.3635], ["Cu", "2i", 0.0298, 0.9229, 0.2491], ["C", "2i", 0.1264, 0.6618, 0.9873], ["C", "2i", 0.1847, 0.5109, 0.0615], ["C", "2i", 0.2634, 0.3171, 0.5472], ["C", "2i", 0.3005, 0.741, 0.9479], ["C", "2i", 0.3379, 0.1288, 0.5107], ["C", "2i", 0.4754, 0.1575, 0.4356], ["Br", "2i", 0.095, 0.7982, 0.6785], ["Br", "2i", 0.2075, 0.6623, 0.322], ["Br", "2i", 0.263, 0.2379, 0.8175], ["Br", "2i", 0.2767, 0.064, 0.1721]], "relaxed_in": "r²SCAN+rVV10", "before_relaxation": {"source": "a measured one from the Crystallography Open Database", "space_group": "P-1", "cell": {"a": 7.208, "b": 7.237, "c": 13.422, "alpha": 92.26, "beta": 97.71, "gamma": 90.22}, "sites": [["N", "2i", 0.0052, 0.4311, 0.0989], ["N", "2i", 0.4484, 0.0307, 0.5986], ["H", "2i", 0.0397, 0.344, 0.1436], ["H", "2i", 0.0529, 0.4786, 0.8695], ["H", "2i", 0.0683, 0.757, 0.0172], ["H", "2i", 0.2, 0.3032, 0.596], ["H", "2i", 0.221, 0.3822, 0.491], ["H", "2i", 0.2382, 0.059, 0.4823], ["H", "2i", 0.2448, 0.4103, 0.0353], ["H", "2i", 0.2562, 0.5651, 0.1211], ["H", "2i", 0.2706, 0.82, 0.9027], ["H", "2i", 0.3598, 0.6235, 0.9139], ["H", "2i", 0.3691, 0.0127, 0.6438], ["H", "2i", 0.3907, 0.391, 0.5776], ["H", "2i", 0.3906, 0.77, 0.004], ["H", "2i", 0.4119, 0.2087, 0.3751], ["H", "2i", 0.4172, 0.7686, 0.5396], ["H", "2i", 0.4556, 0.8988, 0.371], ["Cu", "2i", 0.0236, 0.9296, 0.2491], ["C", "2i", 0.1293, 0.6528, 0.9864], ["C", "2i", 0.1759, 0.5095, 0.0639], ["C", "2i", 0.2841, 0.3192, 0.5474], ["C", "2i", 0.3035, 0.7229, 0.9483], ["C", "2i", 0.3482, 0.1319, 0.5119], ["C", "2i", 0.4785, 0.1512, 0.4333], ["Br", "2i", 0.0938, 0.803, 0.6745], ["Br", "2i", 0.192, 0.676, 0.3246], ["Br", "2i", 0.26, 0.2222, 0.8217], ["Br", "2i", 0.2621, 0.0656, 0.1699]]}}, "notes_on_the_results": {"notes": ["DFT reaches this structure both by itself and after a learned potential has taken the relaxation's first steps. No distortion of lower symmetry was looked for, except any that an order of spins or orbitals brings, so the crystal may be unstable against one.", "The lowest orders that were compared lie within 1 meV per magnetic atom of each other, so in this method the crystal would order only below about 10 K, if at all, unless other pairs of spins couple more strongly.", "The strongest bonds, judged by their lengths, form separate C₆H₁₆N₂ and CuBr₄ groups, and the shortest contact between those is H–Br at 2.32 Å. Between atoms other than H it is N–Br at 3.25 Å.", "The relaxed crystal is itself among the listed phases, and the Materials Project or the COD lists a sample in its space group.", "The magnetic order is undecided, since the lowest states are too close to rank with confidence.", "The band gap is direct, at the zone-boundary point k = (0, 0, 0.5). The valence bands are as high at Γ, to within 0.01 eV. Here k is in the reciprocal axes of the conventional cell."]}, "run_times": {"relaxation_and_ground_state": ["The learned potential PET-MAD, first guess at the structure, which DFT may not use (58 atoms): 23 s on 4 vCPUs (Intel Xeon).", "r²SCAN+rVV10 single point, 8 runs (spin-polarised): from 3 s (58 atoms, 24 k-points, light settings) to 4 s (58 atoms, 64 k-points) on one H100 GPU, summing to 28 s.", "r²SCAN+rVV10 single point, 17 runs (light settings): from 10 s to 86 s (both of those: 58 atoms, 24 k-points, spin-polarised) on 16 vCPUs, summing to 8.0 min.", "r²SCAN+rVV10 single point, 2 runs (58 atoms, 24 k-points, spin-polarised, light settings): 31 to 74 s each on 4 vCPUs.", "r²SCAN+rVV10 relaxation, 2 runs (58 atoms, spin-polarised, 9 steps): 28 s (16 k-points) and 47 s (32 k-points) on 16 vCPUs (AMD EPYC).", "r²SCAN+rVV10 relaxation, 2 runs (58 atoms, 64 k-points, spin-polarised, 2 steps): 4 to 6 s each on one H100 GPU.", "r²SCAN+rVV10 single point with band energies, 2 runs (58 atoms, 64 k-points, spin-polarised): 79 s (bands at 30 k-points) and 3.6 min (bands at 139 k-points) on 16 vCPUs.", "Together these used 3.9 vCPU-hours and 38 s of an H100."]}}